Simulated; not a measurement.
{"formula": "SrAu10Ga2", "space_group": "Fmmm", "property": "orbital make-up of the electronic states", "method": {"name": "r²SCAN, with Löwdin's projections of the states", "program": "our DFT code", "known_error": "In our tests on 61 crystals, our DFT code and VASP agreed within 0.05 eV on a centre and 1 point on a share nine times in ten, but another choice of orbitals often changes a share by 10 to 60% of itself, and typically moves a centre by 0.1 eV, or by 0.3 for an early metal's d and 0.7 for a metal's p."}, "notes": ["Our DFT code projects the states on free atoms' orbitals, made orthogonal by Löwdin's method, and our own script averages over energy, so counts and shares are approximate.", "A shell's centre is the mean energy of the middle 80% of its filled states, over all its element's atoms, and its marks are the means around their 10% and 90% points. Its count includes its share of the bonds, so a formally empty shell has one too.", "Energies are from the Fermi level, and states are counted down to −12 eV, or −17 for Ga 4s and Ga 4p. A shell may have gaps between its marks, so its centre is a mean and needn't be a level. Weight in a distant band can pull a mark far out, and the centre too.", "Densities of states are of both spins, and are converged to about 5%, except beside narrow peaks and in dips. Those at the Fermi level are averaged over about 0.1 eV, so beside a steep edge they take in its tail.", "The empty d shell of Sr is projected on for the shares, and not for the counts.", "The d shell of Sr is wide enough to take in part of the neighbours' states, so its weight at the Fermi level can be too high.", "These states are calculated without spin–orbit coupling, which would split Au 5d."], "caution": "Some of these results are doubtful; see the notes after them.", "structure": {"cell": {"a": 5.521, "b": 12.4, "c": 14.514}, "sites": [["Sr", "4a", 0, 0, 0], ["Au", "8e", 0.25, 0.25, 0], ["Au", "16m", 0, 0.1134, 0.3778], ["Au", "16m", 0, 0.1628, 0.1701], ["Ga", "8d", 0.25, 0, 0.25]], "relaxed_in": "r²SCAN", "starting_structure": "a calculated one from the Alexandria database"}, "values": {"filled_shells": {"Au 5d": {"electrons_per_atom": 9.7, "centre_eV": -4.6, "lower_mark_eV": -6.3, "upper_mark_eV": -2.8}, "Ga 4s": {"electrons_per_atom": 1.2, "centre_eV": -7.53, "lower_mark_eV": -10.4, "upper_mark_eV": -1.5}, "Ga 4p": {"electrons_per_atom": 2.5, "centre_eV": -4.55, "lower_mark_eV": -8.3, "upper_mark_eV": -0.8}}, "states_at_the_fermi_level_per_eV_per_atom": 0.26, "mean_states_per_eV_per_atom_in_ranges_from_the_fermi_level": {"−1.5 to 0 eV": 0.27, "−0.3 to 0 eV": 0.24, "0 to 0.3 eV": 0.28, "0 to 1.5 eV": 0.32}, "shares_at_the_fermi_level_percent": {"Au 5d": 22, "Ga 4p": 17, "Ga 4s": 8, "Sr 4d": 7, "the rest": 47}, "states_at_the_fermi_level_per_eV_per_atom_of_its_element": {"Sr 4d": 0.23, "Au 5d": 0.074, "Ga 4s": 0.14, "Ga 4p": 0.29}}, "ground_state": {"method": "r²SCAN", "program": "our DFT code", "energy_above_hull_meV_per_atom": 36, "magnetic_order": "none"}, "notes_on_the_results": {"notes": ["Within 1.5 eV of the Fermi level the density of states, per eV and atom and averaged over about 0.1 eV, is highest (0.36) at +0.45 eV. Within 1.5 eV of the Fermi level it is lowest (0.21) at −0.30 eV.", "The rest of the states lies in shells that aren't named, such as most elements' outer s, or in no orbital, as between the atoms. At the Fermi level it is so large that the named shells are a poor description. Most metals' empty p shells aren't projected on, so their neighbours' counts and shares take in part of that weight."]}, "run_times": {"this_property": ["Our DFT code, r²SCAN single point with density of states, 2 runs (13 atoms, 8×8×8 k-mesh, 14×14×14 k-mesh for the density of states): 76 s to 2.2 min each on 16 vCPUs.", "Of these, the runs added for the analysis of the shells (methods run: r²SCAN) used 20 vCPU-minutes.", "Of these, the runs added for the analysis of the Fermi level (methods run: r²SCAN) used 36 vCPU-minutes.", "A calculation may also rest on runs that weren't added for it."]}}